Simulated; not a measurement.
{"formula": "Sr2MnBr6", "space_group": "P2_1/c", "property": "electric field gradients and quadrupole couplings", "method": {"name": "r²SCAN+U+rVV10 (U = 1.7 eV on Mn)", "program": "dft", "known_error": "In our tests on 74 crystals, none a known magnet or with a U, 83 quadrupole couplings lay typically 10% from the measured ones, but small ones can be far off, and in four salts with nearly degenerate d orbitals Fe's Mössbauer splittings were mostly 1.6 to 3 times too large."}, "notes": ["The gradients are for atoms at rest. Vzz is the tensor's principal value of largest size. A coupling is the size of eQVzz/h, for the isotope's tabulated quadrupole moment Q (Stone, IAEA, INDC(NDS)-0833, 2021). A site's number counts its element's sites in the structure's order.", "The gradients are those of the magnetic state, whose order, uneven filling of the orbitals or slight distortion can give a site a gradient or an asymmetry that the structure's symmetry forbids. Where it makes a site's atoms differ, the largest is given. An NQR line leaves out the hyperfine field of that order, which would split it.", "The remaining notes are on the crystal's structure and ground state.", "In our tests on five chlorides and bromides, the gap in r²SCAN with a U was up to 1.5 eV too narrow.", "r²SCAN+U+rVV10 can choose the wrong magnetic order, or give one to a crystal that really has none."], "caution": "Some of these results are doubtful; see the notes after them.", "values": {"sites": {"Sr": {"Vzz_1e21_V_per_m2": -2.99, "asymmetry": 0.25, "isotope": "87Sr", "quadrupole_coupling_size_MHz": 22.1, "highest_NQR_line_MHz": 3.66}, "Mn": {"Vzz_1e21_V_per_m2": 1.83, "asymmetry": 0.97, "isotope": "55Mn", "quadrupole_coupling_size_MHz": 14.6, "highest_NQR_line_MHz": 3.87}, "Br1": {"Vzz_1e21_V_per_m2": -8.35, "asymmetry": 0.97, "Vzz_axis": "at 84° to its shortest bond (to Mn)", "isotope": "79Br", "quadrupole_coupling_size_MHz": 62.4, "highest_NQR_line_MHz": 35.7}, "Br2": {"Vzz_1e21_V_per_m2": -12.6, "asymmetry": 0.63, "Vzz_axis": "at 75° to its shortest bond (to Mn)", "isotope": "79Br", "quadrupole_coupling_size_MHz": 94.1, "highest_NQR_line_MHz": 50.1}, "Br3": {"Vzz_1e21_V_per_m2": 4.94, "asymmetry": 0.81, "Vzz_axis": "at 15° to its shortest bond (to Mn)", "isotope": "79Br", "quadrupole_coupling_size_MHz": 36.9, "highest_NQR_line_MHz": 20.4}}}, "structure": {"cell": {"a": 6.834, "b": 7.881, "c": 11.893, "beta": 124.05}, "sites": [["Sr", "4e", 0.2878, 0.1105, 0.7466], ["Mn", "2a", 0, 0, 0], ["Br", "4e", 0.1347, 0.0288, 0.2549], ["Br", "4e", 0.2187, 0.6925, 0.0566], ["Br", "4e", 0.3862, 0.1714, 0.0583]], "relaxed_in": "r²SCAN+U+rVV10 (U = 1.7 eV on Mn)", "starting_structure": "a calculated one from the Alexandria database"}, "ground_state": {"method": "r²SCAN+U+rVV10", "program": "dft", "energy_above_hull_meV_per_atom": 0, "magnetic_order": "antiferromagnetic"}, "notes_on_the_results": {"notes": ["By Löwdin's projections, Br1's p orbital along the axis of Vzz holds 1.87 electrons, and the two across it 1.81 each on average; Br2's p orbital along the axis of Vzz holds 1.89 electrons, and the two across it 1.81 each on average; Br3's p orbital along the axis of Vzz holds 1.81 electrons, and the two across it 1.83 each on average. These counts move charge from anions to cations, so they compare only between sites with like neighbours, and to about 0.03 electron. In our tests an imbalance of under 0.2 electron followed the gradient poorly.", "Where the asymmetry is near 1, Vzz's sign and axis say little."]}, "run_times": {"this_property": ["r²SCAN+U+rVV10 single point with electric field gradients (18 atoms, 72 k-points, spin-polarised): 29 s on 16 vCPUs (AMD EPYC).", "r²SCAN+U+rVV10 single point (18 atoms, 72 k-points, spin-polarised): 42 s on 16 vCPUs (AMD EPYC).", "Together these used 19 vCPU-minutes."]}}